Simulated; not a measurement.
{"material": "amorphous SiO₂/largely crystalline HfO₂ with an oxide layer of 75% V and 25% Be", "family": "dipole layers between amorphous silica and largely crystalline hafnia", "design": {"dopant": "Be", "codopant": "V", "share": 75}, "added_cations_1e14_per_cm2": {"Be": 1.81, "V": 5.44}, "method": "Learned potentials made this structure. NEP89 quenched the two films, and PET-MAD relaxed them, and then, with every mass set to 25 u, melted the middle of the stack at 5000 K, held it at 3200 K for 4.5 ps, cooled it to 1400 K in 9 ps and then to 100 K, and relaxed it. r²SCAN at 500 eV (PAW, Γ point, dipole correction) then relaxed it for up to 12 steps, towards 0.12 eV/Å. Atoms tagged 0 stayed where the potentials put them, and those tagged 2 moved as one body. The undoped stacks' and crystalline oxides' values were calculated beforehand in the DFT code, with the same PAW files. A threshold shift is the vacuum step of a blank, which is the same stack with a layer of HfO₂, less this stack's.", "check_against_measurements": "This method missed its check: for six elements, differences between mean shifts were 0.32 V off, where 0.25 was allowed and predicting no change gives 0.44. That supports a large change's direction, and not its size. The other quantities are unchecked. No measured shift was compared for Be. No measured shift was compared for V.", "limits": "There is no silicon channel, gate metal or fixed charge, and the layer was put at the interface by hand. The potentials have no explicit long-range electrostatics. PET-MAD's energies favour large dipoles more than r²SCAN's do, so it probably exaggerates differences between layers. The slab's free faces can set its gap. The melt's height is fixed by an assumed volume for each oxide, which the added thickness mostly repeats.", "note": "This is one small glass. Its step scatters from glass to glass by 0.6 to 1.2 V, depending on the layer, so only the mean of many is a prediction. A state's shares are as the DFT code divides it among the atoms, and another division would give other shares.", "zero_of_the_shifts": "The blank only adds HfO₂ to HfO₂, which should shift nothing, yet its vacuum step lies 0.26 ± 0.05 V from that of the stack with no layer, for an unknown cause. So the zero of these shifts is unsure by about that much, and those from the blank were mostly more negative than the measured ones.", "threshold_shift_of_all_cells_V": {"mean": 0.0, "standard_error": 0.072, "cells": 127, "mean_from_the_stack_with_no_layer": 0.265}, "r2SCAN": {"vacuum_step_hafnia_less_silica_eV": 0.342, "slab_gap_eV": 0.704, "highest_filled_state_shares": {"O": 0.94, "Si": 0.0, "Hf": 0.06, "Be": 0.0, "V": 0.0}, "lowest_empty_state_shares": {"O": 0.2, "Si": 0.01, "Hf": 0.01, "Be": 0.01, "V": 0.78}, "threshold_shift_V": -2.038, "largest_force_left_eV_per_angstrom": 0.107, "dopants": {"Be": {"effective_coordination_number": 2.9, "oxygen_bond_angstrom": 1.55, "share_of_its_oxygens_on_Si": 0.17, "share_of_its_oxygens_on_Hf": 0.83}, "V": {"effective_coordination_number": 4.05, "oxygen_bond_angstrom": 1.737, "share_of_its_oxygens_on_Si": 0.32, "share_of_its_oxygens_on_Hf": 0.64}}, "Si_O_Si_bridges": 42, "oxygens_on_one_Si": 12, "O_O_bonds": 0}, "structure_from_the_learned_potentials": {"cell_angstrom": [10.5, 10.5, 29.0], "elements": "O O O O O Si Si O O O O O O O Si O O Si O O O Si Si Si Si O O Si O O O Si O Si O O O O O O O Si O O O Si O Si O O Si Si O O Si O Si O O Si Si O O O Si O Si O O Si O Si O O O O Hf Hf O Hf Hf O O O O O O O O Hf O O Hf Hf O Hf O Hf Hf O O O Hf O Hf Hf O Hf O Hf O O O O Hf O Hf Hf O Hf O Hf O Hf O O O O O O O O O O O O O O O Hf Hf Hf O O O Be O V O O V V Be O O O V O V O O O O O V O O O O", "tags": "0001000011000001111000010111010011111001001001101011111011010011100111102112122122111112222121222111112112221121221212221112111222121122212121121111111111111111111111111", "positions_angstrom": [[8.595, 2.858, 5.03], [7.49, 2.323, 7.341], [4.572, 2.184, 7.625], [2.923, 8.602, 10.357], [8.938, 7.068, 8.282], [7.246, 3.088, 5.932], [4.482, 1.883, 6.036], [7.182, 4.684, 6.214], [7.61, 2.557, 11.739], [4.246, 0.181, 9.503], [0.291, 10.341, 7.695], [3.583, 8.041, 5.578], [9.866, 8.601, 5.989], [5.073, 6.066, 6.143], [10.054, 2.414, 5.632], [9.259, 4.526, 11.331], [1.155, 5.201, 12.161], [4.659, 1.682, 9.168], [3.558, 2.4, 10.162], [5.875, 2.416, 5.352], [7.478, 7.368, 6.18], [3.532, 6.531, 6.182], [8.811, 2.454, 8.263], [2.404, 9.202, 11.788], [6.568, 6.095, 6.717], [8.431, 3.655, 9.247], [4.952, 1.797, 12.249], [3.445, 1.724, 11.653], [2.935, 6.519, 7.703], [3.677, 4.965, 9.553], [10.207, 0.818, 5.295], [3.209, 9.513, 6.166], [5.22, 6.724, 10.697], [9.065, 7.709, 9.813], [3.1, 8.434, 13.046], [8.451, 5.963, 13.784], [9.08, 1.156, 9.209], [2.65, 5.409, 5.369], [6.499, 6.269, 8.338], [6.122, 1.718, 9.894], [4.184, 0.282, 5.791], [2.167, 3.931, 5.91], [1.012, 5.308, 9.572], [8.343, 9.506, 7.807], [10.048, 2.59, 7.243], [6.176, 7.314, 9.54], [4.098, 4.836, 12.111], [9.527, 10.202, 8.705], [6.338, 4.472, 10.642], [0.786, 3.398, 5.206], [4.843, 5.166, 10.68], [9.62, 4.003, 16.472], [9.794, 9.16, 9.882], [5.293, 8.478, 8.889], [0.075, 5.408, 10.935], [2.064, 4.099, 7.544], [3.876, 9.182, 9.165], [8.46, 7.419, 16.17], [1.741, 9.798, 5.571], [7.873, 3.832, 10.76], [8.673, 8.107, 7.013], [3.147, 9.31, 7.768], [9.96, 6.88, 10.842], [0.129, 4.995, 15.557], [7.358, 9.95, 13.535], [3.262, 2.797, 5.505], [2.335, 5.307, 8.615], [7.523, 7.807, 10.276], [6.811, 0.042, 12.093], [6.395, 1.492, 11.515], [8.962, 9.639, 13.174], [0.245, 10.005, 6.105], [3.969, 2.785, 23.903], [5.188, 2.894, 20.33], [2.372, 5.58, 20.09], [1.527, 2.784, 23.964], [8.942, 8.085, 19.815], [2.677, 4.534, 23.538], [9.177, 8.034, 21.949], [1.087, 9.717, 18.247], [0.088, 6.283, 22.439], [9.218, 9.789, 23.899], [5.268, 6.085, 20.271], [0.075, 6.699, 20.297], [10.274, 2.707, 20.267], [9.964, 8.464, 18.049], [7.73, 2.41, 19.58], [9.217, 2.788, 23.902], [6.776, 2.786, 23.956], [2.676, 1.034, 23.537], [6.457, 1.036, 22.138], [9.6, 2.581, 15.773], [7.923, 4.535, 23.53], [4.168, 4.627, 19.71], [1.527, 9.782, 23.962], [0.09, 2.786, 22.433], [9.179, 1.042, 21.946], [1.174, 2.5, 18.686], [3.982, 1.26, 19.891], [4.778, 3.599, 17.852], [2.725, 7.001, 15.382], [9.903, 3.846, 18.078], [2.676, 8.033, 23.539], [4.794, 9.15, 17.918], [9.033, 0.847, 19.776], [5.338, 6.286, 22.429], [6.452, 4.536, 22.139], [7.923, 8.035, 23.531], [1.421, 9.909, 14.357], [3.743, 7.766, 17.262], [3.929, 1.036, 21.952], [4.344, 8.974, 15.29], [6.776, 6.286, 23.955], [3.97, 9.788, 23.909], [2.17, 5.104, 16.398], [3.928, 8.04, 21.952], [7.185, 6.286, 17.575], [7.926, 1.036, 23.529], [1.205, 1.035, 22.148], [0.092, 9.783, 22.432], [8.502, 6.135, 19.27], [8.701, 4.178, 19.775], [3.541, 5.798, 17.75], [5.339, 2.786, 22.43], [7.246, 8.041, 18.539], [2.158, 9.076, 16.61], [7.86, 9.775, 20.332], [1.203, 4.536, 22.152], [1.529, 6.283, 23.97], [3.972, 6.286, 23.906], [0.028, 7.556, 14.404], [6.777, 9.786, 23.957], [1.871, 3.322, 17.038], [2.716, 4.549, 14.429], [9.174, 4.542, 21.947], [3.925, 4.54, 21.949], [9.218, 6.285, 23.911], [7.949, 0.232, 17.973], [1.205, 8.03, 22.15], [6.323, 9.824, 18.899], [5.338, 9.787, 22.433], [8.541, 0.961, 16.198], [5.026, 10.036, 20.39], [6.454, 8.037, 22.14], [8.339, 5.015, 16.293], [5.778, 8.128, 15.199], [2.684, 2.958, 19.856], [6.219, 2.796, 18.167], [2.749, 0.284, 11.791], [2.318, 8.137, 18.968], [2.771, 8.634, 14.814], [1.444, 6.632, 19.265], [9.331, 8.624, 16.654], [2.341, 0.698, 18.805], [7.376, 0.605, 14.656], [0.946, 6.064, 17.733], [0.024, 9.134, 13.713], [6.978, 4.484, 18.581], [2.576, 4.394, 12.808], [2.435, 2.702, 12.501], [5.454, 1.162, 18.465], [0.809, 8.977, 12.107], [10.483, 9.737, 20.195], [10.382, 0.947, 18.131], [9.303, 6.298, 15.054], [7.026, 2.455, 16.765], [9.656, 9.812, 15.757], [5.671, 7.066, 16.374], [6.644, 8.633, 14.081]]}, "structure_after_r2SCAN": {"cell_angstrom": [10.5, 10.5, 29.0], "elements": "O O O O O Si Si O O O O O O O Si O O Si O O O Si Si Si Si O O Si O O O Si O Si O O O O O O O Si O O O Si O Si O O Si Si O O Si O Si O O Si Si O O O Si O Si O O Si O Si O O O O Hf Hf O Hf Hf O O O O O O O O Hf O O Hf Hf O Hf O Hf Hf O O O Hf O Hf Hf O Hf O Hf O O O O Hf O Hf Hf O Hf O Hf O Hf O O O O O O O O O O O O O O O Hf Hf Hf O O O Be O V O O V V Be O O O V O V O O O O O V O O O O", "tags": "0001000011000001111000010111010011111001001001101011111011010011100111102112122122111112222121222111112112221121221212221112111222121122212121121111111111111111111111111", "positions_angstrom": [[8.595, 2.858, 5.03], [7.49, 2.323, 7.341], [4.572, 2.184, 7.625], [3.013, 8.683, 10.339], [8.938, 7.068, 8.282], [7.246, 3.088, 5.932], [4.482, 1.883, 6.036], [7.182, 4.684, 6.214], [7.663, 2.685, 11.739], [4.347, 0.223, 9.448], [0.291, 10.341, 7.695], [3.583, 8.041, 5.578], [9.866, 8.601, 5.989], [5.073, 6.066, 6.143], [10.054, 2.414, 5.632], [9.306, 4.605, 11.307], [1.232, 5.295, 12.161], [4.722, 1.734, 9.172], [3.65, 2.478, 10.168], [5.875, 2.416, 5.352], [7.478, 7.368, 6.18], [3.532, 6.531, 6.182], [8.811, 2.454, 8.263], [2.531, 9.338, 11.758], [6.568, 6.095, 6.717], [8.482, 3.681, 9.229], [5.053, 1.876, 12.255], [3.539, 1.848, 11.677], [2.935, 6.519, 7.703], [3.702, 4.98, 9.516], [10.207, 0.818, 5.295], [3.209, 9.513, 6.166], [5.202, 6.785, 10.644], [9.087, 7.721, 9.818], [3.363, 8.674, 12.987], [8.828, 6.346, 13.739], [9.068, 1.156, 9.2], [2.65, 5.409, 5.369], [6.499, 6.269, 8.338], [6.189, 1.804, 9.883], [4.184, 0.282, 5.791], [2.167, 3.931, 5.91], [1.032, 5.324, 9.572], [8.343, 9.506, 7.807], [10.048, 2.59, 7.243], [6.197, 7.351, 9.514], [4.183, 4.893, 12.063], [9.527, 10.202, 8.705], [6.396, 4.566, 10.579], [0.786, 3.398, 5.206], [4.883, 5.216, 10.618], [10.025, 4.384, 16.363], [9.788, 9.18, 9.886], [5.359, 8.525, 8.824], [0.134, 5.472, 10.953], [2.064, 4.099, 7.544], [3.945, 9.234, 9.134], [8.884, 7.831, 16.164], [1.741, 9.798, 5.571], [7.925, 3.924, 10.733], [8.673, 8.107, 7.013], [3.147, 9.31, 7.768], [10.029, 6.94, 10.832], [0.523, 5.406, 15.48], [7.696, 10.238, 13.462], [3.262, 2.797, 5.505], [2.335, 5.307, 8.615], [7.544, 7.787, 10.283], [6.985, 0.164, 12.031], [6.483, 1.594, 11.501], [9.297, 10.078, 13.043], [0.245, 10.005, 6.105], [4.57, 3.292, 23.79], [5.758, 3.391, 20.188], [2.899, 6.051, 20.069], [2.129, 3.291, 23.85], [9.495, 8.559, 19.717], [3.278, 5.041, 23.424], [9.778, 8.54, 21.836], [1.607, 10.204, 18.208], [0.69, 6.79, 22.326], [9.819, 10.296, 23.786], [5.854, 6.584, 20.088], [0.684, 7.251, 20.172], [10.844, 3.204, 20.158], [10.458, 8.996, 17.924], [8.282, 2.852, 19.474], [9.818, 3.295, 23.788], [7.377, 3.293, 23.843], [3.277, 1.541, 23.423], [7.058, 1.543, 22.025], [10.003, 2.99, 15.593], [8.524, 5.042, 23.417], [4.698, 5.135, 19.63], [2.128, 10.289, 23.849], [0.691, 3.292, 22.32], [9.781, 1.549, 21.832], [1.731, 2.944, 18.59], [4.537, 1.749, 19.797], [5.312, 4.153, 17.738], [3.116, 7.357, 15.329], [10.372, 4.223, 17.942], [3.277, 8.54, 23.426], [5.351, 9.656, 17.709], [9.585, 1.34, 19.667], [5.94, 6.793, 22.316], [7.054, 5.043, 22.026], [8.525, 8.542, 23.418], [1.773, 10.259, 14.231], [4.247, 8.259, 17.174], [4.53, 1.543, 21.838], [4.758, 9.269, 15.133], [7.378, 6.793, 23.841], [4.571, 10.295, 23.795], [2.558, 5.568, 16.375], [4.529, 8.547, 21.839], [7.65, 6.735, 17.584], [8.527, 1.543, 23.415], [1.806, 1.542, 22.034], [0.693, 10.29, 22.319], [9.098, 6.589, 19.158], [9.252, 4.631, 19.687], [3.896, 6.3, 17.744], [5.94, 3.292, 22.317], [7.752, 8.493, 18.511], [2.615, 9.54, 16.478], [8.43, 10.281, 20.185], [1.804, 5.043, 22.038], [2.13, 6.79, 23.856], [4.573, 6.793, 23.792], [0.379, 7.94, 14.446], [7.378, 10.294, 23.844], [2.394, 3.754, 16.943], [2.942, 4.82, 14.383], [9.775, 5.049, 21.833], [4.526, 5.047, 21.836], [9.819, 6.792, 23.797], [8.467, 0.681, 17.782], [1.806, 8.537, 22.037], [6.858, 10.304, 18.76], [5.939, 10.294, 22.32], [8.869, 1.414, 15.99], [5.6, 10.527, 20.261], [7.056, 8.544, 22.027], [8.742, 5.409, 16.231], [6.19, 8.435, 15.144], [3.246, 3.44, 19.74], [6.71, 3.296, 18.08], [2.826, 0.428, 11.692], [2.869, 8.625, 18.85], [3.136, 8.982, 14.751], [2.038, 7.084, 19.147], [9.742, 9.085, 16.576], [2.903, 1.162, 18.717], [7.638, 0.964, 14.517], [1.332, 6.48, 17.69], [0.294, 9.518, 13.764], [7.524, 4.926, 18.551], [2.677, 4.523, 12.816], [2.567, 2.816, 12.577], [5.964, 1.658, 18.33], [0.97, 9.11, 12.104], [11.061, 10.218, 20.086], [10.935, 1.406, 18.036], [9.661, 6.677, 15.027], [7.509, 2.942, 16.656], [9.977, 10.209, 15.546], [6.098, 7.435, 16.353], [7.115, 8.889, 14.07]]}, "run_times": ["melt and quench of 2 cells with the learned potential PET-MAD, 64 runs (169 atoms): 3,076 to 5,686 s each on 4 vCPUs (AMD EPYC, Intel Xeon).", "r²SCAN relaxation, 127 runs (169 atoms): 107 to 1,197 s each on 16 vCPUs (AMD EPYC, Intel Xeon).", "HSE06 single point, 4 runs (169 atoms): 589 to 665 s each on 16 vCPUs (AMD EPYC)."]}